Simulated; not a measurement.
{"formula": "URhSi", "space_group": "Pnma", "property": "plasma frequency and Fermi velocity", "method": {"name": "r²SCAN", "program": "The DFT code and BoltzTraP2 26.3.1", "known_error": "In our tests on 28 metals, its plasma frequencies missed the measured ones by 13% in the median and were mostly too high, most of all in the magnets Fe and FeSn, at 1.7 and 2.6 times the measured."}, "notes": ["BoltzTraP2 interpolated the bands from 1955 irreducible k-points. The sums over the Fermi surface are at 300 K, without spin–orbit coupling. The plasma frequency is Drude's, unscreened. All electrons are taken to have one mean free path λ, which isn't calculated. Correlations that make electrons heavier are left out.", "In reality an actinide's 5f bands are much changed by spin–orbit coupling and by correlation, which are left out, so these figures are only a rough guide wherever those bands reach the Fermi level.", "These are the figures of the magnetic order that is given, and can change much with that order.", "The remaining notes are on the crystal's structure and ground state.", "A partly filled 5f shell has several states in r²SCAN, and a calculation can end in one that is up to 0.1 eV per atom above the lowest, with another gap and another ranking of the magnetic orders. In our tests, r²SCAN's volumes for metals with moments on uranium ran from 4% too small to 7% too large.", "DFT can miss strong correlation in the 5f bands of uranium, so the real states at the Fermi level may be quite different.", "r²SCAN can give a metal moments that are too large, or that the real one lacks, and can choose the wrong order."], "caution": "The crystal's structure or ground state is in some doubt; see the notes after the results.", "values": {"plasma_frequency_eV": 1.63, "rms_fermi_velocity_1e5_m_per_s": 1.41, "resistivity_times_mean_free_path_1e-16_ohm_m2": 30.4, "lowest_plasma_frequency_eV": 1.46, "highest_plasma_frequency_eV": 1.72, "resistivity_times_mean_free_path_along_best_axis_1e-16_ohm_m2": 27.5, "resistivity_times_mean_free_path_along_worst_axis_1e-16_ohm_m2": 34.9}, "structure": {"cell": {"a": 7.245, "b": 4.231, "c": 7.071}, "sites": [["U", "4c", -0.0092, 0.25, 0.1715], ["Rh", "4c", 0.1352, 0.25, 0.5731], ["Si", "4c", 0.296, 0.25, 0.8911]], "relaxed_in": "r²SCAN", "starting_structure": "a calculated one from the Materials Project"}, "ground_state": {"method": "r²SCAN", "program": "dft", "energy_above_hull_meV_per_atom": 15, "magnetic_order": "antiferromagnetic"}, "notes_on_the_results": {"notes": ["The plasma frequency is 1.72 eV along c, 1.69 along b and 1.46 along a, with a root mean square of 1.63. On their own k-mesh, these sums have 0.92 states per eV and atom at the Fermi level.", "The resistivity times λ is 27.5 × 10⁻¹⁶ Ω m² along b, 29.7 along c and 34.9 along a, with a harmonic mean of 30.4.", "The remaining notes are on the crystal's structure and ground state.", "The ground state's moments on uranium are the spins alone, without the orbital moments that spin–orbit coupling brings. The real moments on uranium, and their order, may be quite different, and in many such metals they vanish."]}, "run_times": {"this_property": ["r²SCAN single point with band energies, 11 runs (12 atoms, 400 k-points, spin-polarised): from 1.8 min to 2.9 min (both of those: bands at 320 k-points) on 16 vCPUs (AMD EPYC), summing to 26 min.", "BoltzTraP2, band interpolation and Boltzmann transport, 4 runs (12 atoms, 20 bands): from 8 s (104 irreducible k-points) to 36 s (1,955 irreducible k-points) on 4 vCPUs (AMD EPYC), summing to 62 s.", "Together these used 6.9 vCPU-hours."]}}